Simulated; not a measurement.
{"formula": "PtSn2", "space_group": "Fm-3m", "property": "surface energy and work function", "of": {"face": "(1 1 0)", "termination": "PtSn2, with PtSn2 at 2.29 Å beneath it as cut"}, "method": {"name": "r²SCAN on a slab", "program": "dft", "known_error": "In our r²SCAN tests, work functions were 0.2 eV too low on average and up to 0.7 (37 faces of 16 crystals), and five elements' mean surface energies within 21% of measurement; compounds' are untested."}, "notes": ["The surface stress is rough: in our test on one face of a metal, it went from 0.8 to 1.9 N/m with the mesh and the thickness.", "The cut breaks 13.5 Pt–Sn (2.81 Å) and 13.5 Sn–Sn (3.24 Å) bonds per nm², for the two new faces together.", "The slab is bare and stoichiometric. A learned potential (PET-OMat) chose its cut and starting positions, from which r²SCAN relaxed it. A reconstruction may have been missed, and no other thickness was tried.", "The values leave out spin–orbit coupling."], "structure": {"cell": {"a": 6.48}, "sites": [["Pt", "4a", 0, 0, 0], ["Sn", "8c", 0.25, 0.25, 0.25]], "relaxed_in": "r²SCAN", "starting_structure": "a measured one from the Crystallography Open Database", "slab": {"atoms": 21, "thickness_A": 16.0, "surface_cell": {"a": 4.58, "b": 6.48, "gamma": 90.0}}}, "values": {"surface_energy_J_per_m2": 0.65, "work_function_eV": 4.52, "tensile_surface_stress_averaged_over_directions_N_per_m": 2.5, "outer_atoms_move_out_from_slab_middle_A": {"Pt": -0.24, "Sn": 0.09}}, "ground_state": {"method": "r²SCAN", "program": "dft", "energy_above_hull_meV_per_atom": 0, "magnetic_order": "none"}, "notes_on_the_results": {"notes": ["Another cut of this face gives 0.67 J/m²."]}, "run_times": {"this_property": ["The learned potential PET-OMat, first guess at the structure, which DFT may not use (3 atoms): 8 s on 4 vCPUs (AMD EPYC).", "The learned potential PET-OMat, screening and relaxations of candidate slabs, 3 runs (at most 112 atoms): from 25 s (1 face) to 68 s (8 faces) on 16 vCPUs (Intel Xeon), summing to 2.0 min.", "r²SCAN relaxation in a fixed cell, 5 runs (cell with vacuum): from 26 s (12 atoms, 64 k-points, 4 steps) to 10 min (42 atoms, 24 k-points, 5 steps) on 16 vCPUs (AMD EPYC), summing to 21 min.", "r²SCAN single point, 6 runs: from 38 s (12 atoms, 144 k-points, cell with vacuum) to 99 s (15 atoms, 144 k-points, cell with vacuum) on 4 vCPUs (Intel Xeon), summing to 6.7 min.", "r²SCAN single point, 4 runs: from 58 s (21 atoms, 108 k-points, cell with vacuum) to 3.5 min (42 atoms, 60 k-points, cell with vacuum) on 16 vCPUs (AMD EPYC), summing to 7.2 min.", "Together these used 8.6 vCPU-hours.", "These runs were for 5 cuts of its faces together."]}}